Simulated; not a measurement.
{"formula": "Na2BiNpO6", "space_group": "P2_1/c", "property": "refractive index and optical absorption", "method": {"name": "r²SCAN with spin–orbit coupling, by independent particles, with the shift that would give HSE06's gap without the coupling, and without excitons, local fields or phonons", "program": "dft", "known_error": "In our tests it missed 15 measured gaps of compounds of Tl, Pb or Bi by 0.4 eV on average, mostly too low, and eight refractive indices were 4% too high."}, "notes": ["Each transition is smeared by 0.1 eV, which limits how well an onset is placed.", "The remaining notes are on the crystal's structure and ground state.", "Where empty 5f levels set the gap, that in r²SCAN can be far narrower than a hybrid functional's, and we haven't tested it against measurement.", "With spin–orbit coupling a gap in r²SCAN is usually too narrow, so it needn't be nearer the real one than the gap without."], "caution": "Some of these results are doubtful; see the notes after them.", "values": {"refractive_index_at_long_wavelengths": 2.42, "electronic_permittivity": 5.85, "refractive_index_at_589_nm": 2.64, "refractive_index_at_589_nm_by_polarisation": {"at 62° from c": 2.59, "along b": 2.61, "at 27° from a": 2.71}, "birefringence_at_long_wavelengths": 0.019, "birefringence_at_589_nm": 0.123, "abbe_number": null, "onset_of_direct_absorption_at_1_per_μm_eV": 1.72, "onset_above_band_gap_eV": 0.03, "onset_of_direct_absorption_at_10_per_μm_eV": 2.86, "direct_absorption_at_589_nm_per_μm": 5.5, "efficiency_of_an_ideal_solar_cell_0.5_μm_thick_by_direct_absorption_percent": 26.5}, "structure": {"cell": {"a": 5.747, "b": 5.928, "c": 10.061, "beta": 124.75}, "sites": [["Na", "4e", 0.2384, 0.0449, 0.7472], ["Bi", "2a", 0, 0, 0], ["Np", "2d", 0.5, 0, 0.5], ["O", "4e", 0.1583, 0.1775, 0.4471], ["O", "4e", 0.2666, 0.7154, 0.4372], ["O", "4e", 0.379, 0.0481, 0.2693]], "relaxed_in": "r²SCAN", "starting_structure": "a calculated one from the Alexandria database"}, "ground_state": {"method": "r²SCAN", "program": "dft", "energy_above_hull_meV_per_atom": 59, "magnetic_order": "none"}, "notes_on_the_results": {"notes": ["Every transition is moved up by 1.34 eV, which without the coupling would make the least direct gap 1.84 eV, as in HSE06. The coupling narrows r²SCAN's least direct gap by 0.14 eV, to 0.36 eV, which the shift makes 1.70 eV. It narrows r²SCAN's band gap by 0.14 eV, and the same change turns the 1.84 eV in HSE06 into 1.70 eV.", "The polarisations' onsets lie close together: their spread, from where one reaches 1 per μm to where all do, is 0.07 eV.", "Up to 9 eV, the mean ε₂, smoothed by 0.1 eV, has 5 peaks, of which the lowest in energy and the most prominent are 1.3 at 2.1 eV, 6.3 at 3.1 eV, 8.7 at 4.5 eV and 5.9 at 7.3 eV.", "Light of 589 nm lies above the direct gap, so the index there is the real part of a complex one, which we haven't tested and which can change fast with the wavelength. The mean index rises by 0.0313 from 656 to 486 nm, for an Abbe number of 52.2, which doesn't count, since the crystal absorbs at or near those wavelengths.", "Sunlight (AM1.5G) offers 22.6 mA/cm² above the band gap of 1.70 eV, of which a film 500 nm thick on a mirror, with no reflection at its front, absorbs 20.6. With only the radiative loss of a perfect absorber with that gap, a film's efficiency would be 26.5%. That is as uncertain as the absorption near the edge.", "Without the coupling, by the same functional and shift, absorption would reach 1 per μm at 2.59 eV, which is 0.75 eV above its band gap of 1.84 eV; the spread between polarisations would be 0.09 eV; at 589 nm the absorption would be 0.25 per μm and the index 2.58; a film's efficiency would be 10.2%.", "With an empty 5f shell, the real absorption can begin far under HSE06's gap. UO₃'s begins about 1 eV under it (Wei et al., Chem. Sci. 16, 6744, 2025), and uranyl salts absorb from 2.5 eV (Skrodzki et al., Sci. Rep. 8, 11629, 2018), though our HSE06 gives UO₂F₂ a gap of 5.0 eV. The shift exceeds the unshifted direct gap with the coupling, so the strength of the absorption near the edge is uncertain. r²SCAN misplaces the f levels of Np, so the transitions from or to them are unreliable.", "HSE06's own gap with the coupling is 1.38 eV, where this spectrum takes 1.70."]}, "run_times": {"this_property": ["r²SCAN single point (20 atoms, 36 k-points): 19 s on 4 vCPUs (Intel Xeon).", "HSE06 single point with band energies (20 atoms, 60 k-points, bands at 6 k-points): 4.2 min on 16 vCPUs (AMD EPYC).", "r²SCAN+SOC single point with band energies (20 atoms, 60 k-points, with a search for the band edges over many further k-points): 13 min on 16 vCPUs (Intel Xeon).", "r²SCAN+SOC ground state and band symmetries (20 atoms, 144 k-points): 2.2 min on 16 vCPUs (AMD EPYC).", "r²SCAN+SOC single point with independent-particle optics (20 atoms, 108 k-points, 864-point k-mesh for the optics, 170 empty bands): 52 min on 32 vCPUs (Intel Xeon).", "r²SCAN single point with independent-particle optics, 2 runs (20 atoms, 85 empty bands): 3.4 min (120 k-points, k·p interpolation between the k-points) and 3.5 min (108 k-points, 864-point k-mesh for the optics) on 16 vCPUs.", "Together these used 35 vCPU-hours."]}}